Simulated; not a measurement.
{"formula": "TbPdAs", "space_group": "Pnma", "property": "Seebeck coefficient against doping and temperature", "of": {"carriers": "electrons"}, "method": {"name": "Boltzmann equation at a constant relaxation time, on HSE06's bands without spin–orbit coupling, as our own script fitted them to its levels and r²SCAN's", "program": "Our DFT code and BoltzTraP2 26.3.1", "known_error": "In our tests on five undoped semimetals at 300 K, it had the wrong sign in two, and missed the measured coefficients by 8 to 79 μV/K, while it gave another, Fe₂VAl, a false gap of about 1 eV. In later tests with our DFT code on ScAs and WSi₂, whose bands overlap by over 1 eV, it had the right signs, and missed their small coefficients by up to 7 μV/K. In our tests on 16 doped crystals with gaps under 1 eV in r²SCAN, it missed 66 measured coefficients by 20 μV/K in the median, and nine in ten by under 70. Those tests were with spin–orbit coupling."}, "notes": ["BoltzTraP2 interpolated the bands from 497 k-points that symmetry leaves distinct, and misses further points near the edges by about 2 meV.", "Each mass is that of one parabolic band with as many electrons and the same conductivity or Seebeck coefficient. Those are of the electrons alone, and count the undoped crystal's own among them.", "The values without an axis are for grains of all orientations side by side.", "While one sign of carrier conducts, the coefficient depends on how the relaxation time changes with energy, and not on its length. The second set of values has scattering in proportion to the density of states, which in doped crystals missed measurements by more, nearly always falling short, and sometimes had the wrong sign. Among undoped semimetals it had the measured sign in CoSi, NbP, NbAs, TaAs and ScAs, but on r²SCAN's bands not in Fe₂VAl.", "Doping only moves the Fermi level in the static crystal's bands, which is crude at 10²¹ per cm³. Phonon drag and polarons are left out, and whether the crystal can be so doped or so heated isn't calculated.", "The remaining notes are on the crystal's structure and ground state.", "Tb is calculated as trivalent, with its 4f electrons held in the core, so their moment and levels are left out. Its PAW file is pslibrary's, regenerated with an added f projector that was set by agreement with VASP."], "caution": "Some of these results are doubtful; see the notes after them.", "values": {"net_doping_per_cm3": [1e+18, 1e+19, 1e+20, 1e+21], "seebeck_coefficient_microvolt_per_K": {"300 K": [-1, -65, -68, -39], "600 K": [-5, -29, -121, -72], "900 K": [-15, -25, -107, -99]}, "seebeck_coefficient_with_scattering_by_density_of_states_microvolt_per_K": {"300 K": [15, 1, 7, -14], "600 K": [25, 22, 12, -2], "900 K": [37, 36, 30, 12]}, "seebeck_coefficient_by_axis_microvolt_per_K": {"a": {"300 K": [51, -28, -92, -45], "600 K": [-17, -43, -155, -85], "900 K": [-51, -63, -149, -116]}, "b": {"300 K": [22, -47, -65, -33], "600 K": [20, -2, -104, -62], "900 K": [14, 5, -74, -84]}, "c": {"300 K": [-79, -109, -66, -45], "600 K": [-61, -84, -135, -80], "900 K": [-65, -77, -146, -109]}}, "conductivity_over_relaxation_time_1e18_per_ohm_m_s": {"300 K": [3.6, 4.0, 14, 62], "600 K": [7.3, 7.3, 12, 58], "900 K": [11, 11, 14, 53]}, "conductivity_over_relaxation_time_by_axis_1e18_per_ohm_m_s": {"a": {"300 K": [1.2, 1.1, 4.7, 31], "600 K": [2.4, 2.4, 4.5, 29], "900 K": [4.0, 4.0, 5.3, 27]}, "b": {"300 K": [6.7, 7.1, 23, 86], "600 K": [14, 13, 20, 81], "900 K": [21, 21, 23, 73]}, "c": {"300 K": [2.7, 3.9, 14, 69], "600 K": [5.7, 6.0, 13, 65], "900 K": [9.2, 9.4, 13, 60]}}, "undoped_seebeck_coefficient_microvolt_per_K": {"300 K": 8, "600 K": -3, "900 K": -13}, "undoped_seebeck_coefficient_with_scattering_by_density_of_states_microvolt_per_K": {"300 K": 17, "600 K": 25, "900 K": 37}, "undoped_seebeck_coefficient_by_axis_microvolt_per_K": {"a": {"300 K": 57, "600 K": -14, "900 K": -49}, "b": {"300 K": 31, "600 K": 22, "900 K": 15}, "c": {"300 K": -71, "600 K": -58, "900 K": -63}}, "undoped_conductivity_over_relaxation_time_1e18_per_ohm_m_s": {"300 K": 3.6, "600 K": 7.3, "900 K": 11}, "undoped_conductivity_over_relaxation_time_by_axis_1e18_per_ohm_m_s": {"a": {"300 K": 1.2, "600 K": 2.4, "900 K": 4.0}, "b": {"300 K": 6.8, "600 K": 14, "900 K": 21}, "c": {"300 K": 2.6, "600 K": 5.7, "900 K": 9.2}}, "undoped_carriers_of_each_sign_per_cm3": {"300 K": 6e+18, "600 K": 2.1e+19, "900 K": 4.8e+19}, "fermi_level_above_the_conduction_band_bottom_eV": {"300 K": [0.01, 0.03, 0.14, 0.33], "600 K": [-0.01, 0.01, 0.1, 0.32], "900 K": [-0.03, -0.02, 0.05, 0.29]}, "conductivity_mass_in_electron_masses": {"300 K": [0.11, 0.12, 0.2, 0.46], "600 K": [0.19, 0.19, 0.25, 0.48], "900 K": [0.29, 0.29, 0.32, 0.53]}, "seebeck_mass_in_electron_masses": {"300 K": [0.36, 0.37, 0.51, 1.3], "600 K": [0.53, 0.54, 0.68, 1.2], "900 K": [0.77, 0.77, 0.85, 1.2]}, "highest_power_factor_over_relaxation_time_1e10_W_per_m_K2_s": {"300 K": 12, "600 K": 34, "900 K": 54}, "doping_at_that_power_factor_per_cm3": {"300 K": 5e+20, "600 K": 6e+20, "900 K": 7e+20}, "seebeck_coefficient_at_that_power_factor_microvolt_per_K": {"300 K": -55, "600 K": -92, "900 K": -112}, "with_a_coefficient_of_at_least_100_microvolt_per_K": {"highest_power_factor_over_relaxation_time_1e10_W_per_m_K2_s": {"600 K": 33}, "doping_at_that_power_factor_per_cm3": {"600 K": 4e+20}, "seebeck_coefficient_at_that_power_factor_microvolt_per_K": {"600 K": -100}}, "overlap_of_these_bands_eV": 0.03}, "structure": {"cell": {"a": 7.083, "b": 4.133, "c": 7.91}, "sites": [["Tb", "4c", 0.0297, 0.25, 0.1936], ["Pd", "4c", 0.144, 0.25, 0.5631], ["As", "4c", 0.2488, 0.25, 0.8811]], "relaxed_in": "r²SCAN", "starting_structure": "a calculated one from the Materials Project"}, "ground_state": {"method": "r²SCAN", "program": "our DFT code", "energy_above_hull_meV_per_atom": 0, "magnetic_order_without_4f_moments": "none"}, "notes_on_the_results": {"notes": ["The bands are r²SCAN's, corrected by a fit to HSE06's own levels at 96 k-points. Near the edges the fit misses a point that is left out of it by about 28 meV, on average.", "The bands have an overlap of 0.03 eV, against an overlap of 0.07 eV in r²SCAN. A narrow gap or an overlap can change much with the method, and these results with it. HSE06 was made self-consistent on a thin k-mesh, which can widen a narrow gap by about 0.05 eV. The 4f electrons of Tb are held in the core. That leaves out their moments, which would scatter the carriers, and their levels, which may lie in the gap and trap them.", "Within 0.3 eV of their bottom, the conduction bands have minima at a point near k = (0.03, 0, 0.21) (2 valleys), at the zone-boundary point k = (0, 0.5, 0.5) (one valley, shared by 2 bands, 0.20 eV higher) and at the zone-boundary point k = (0.5, 0, 0.5) (one valley, 0.24 eV higher). Here k is in the reciprocal axes of the conventional cell. Near the conduction band's bottom the fit misses one of HSE06's own levels by 32 meV, so a valley there may be only the fit's, and the electrons' masses and coefficients may be well off. Valleys with a barrier of under 15 meV between them count as one.", "These bands leave out spin–orbit coupling, which our DFT code can't give with the PAW files that we made to hold 4f in the core. It would change the coefficient wherever it splits or moves a band's edge. In VASP's r²SCAN, the bands have an overlap of 0.03 eV with it, and an overlap of 0.07 eV without.", "If the real crystal has a gap, even HSE06 may leave it too narrow or closed, since the structure was relaxed without one, which can move the bonds that set it.", "The undoped crystal's own electrons and holes change the coefficient by 10 μV/K or more up to 10¹⁹ per cm³ at 300 K, up to 10²⁰ at 600 K and up to 10²⁰ at 900 K, and the second set's often at heavier doping and lower temperature too. Those values hang on the overlap, and on giving electrons and holes the same relaxation time.", "The undoped values hang on the overlap, and the coefficient above all on the assumption that electrons and holes have the same relaxation time. At 600 and 900 K the two sets disagree even in its sign, so the bands alone don't settle it.", "The highest power factor is sought among the dopings of 10¹⁷ to 10²¹ per cm³ that give the coefficient the carriers' own sign, and leave the Fermi level within 0.5 eV of the overlap. At 300 and 600 K its coefficient is under 100 μV/K in size, so the carriers' own conduction of heat would leave a poor thermoelectric.", "The remaining notes are on the crystal's structure and ground state.", "The ground state's bands, in r²SCAN, touch or overlap only slightly, and that functional can close a real gap."]}, "run_times": {"this_property": ["Our DFT code, r²SCAN single point with band energies, 7 runs (12 atoms, 224 k-points): from 12 s (bands at 47 k-points) to 34 s (bands at 109 k-points) on 16 vCPUs (Intel Xeon), summing to 2.3 min.", "Our DFT code, r²SCAN single point with band energies, 2 runs (12 atoms, 224 k-points, bands at 9 k-points): 40 to 44 s each on 4 vCPUs (Intel Xeon).", "Gaussian-process model of a hybrid's correction to the bands, 5 runs: 1 to 2 s each on 4 vCPUs (Intel Xeon), summing to 9 s.", "Our DFT code, HSE06 single point with band energies, 4 runs (12 atoms, 16 k-points, light settings): from 2.7 min to 5.6 min (both of those: bands at 20 k-points) on 16 vCPUs (Intel Xeon), summing to 17 min.", "BoltzTraP2, band interpolation and Boltzmann transport (12 atoms, 8 bands, 497 irreducible k-points): 12 s on 4 vCPUs (Intel Xeon).", "BoltzTraP2, band interpolation and search for valleys (12 atoms, 8 bands, 497 irreducible k-points): 10 s on 4 vCPUs (Intel Xeon).", "Together these used 5.3 vCPU-hours."]}}